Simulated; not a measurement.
{"formula": "CaZrSi2O7", "space_group": "C2", "property": "Seebeck coefficient against doping and temperature", "of": {"carriers": "electrons"}, "method": {"name": "Boltzmann equation at a constant relaxation time, on r²SCAN's bands with spin–orbit coupling", "program": "The DFT code and BoltzTraP2 26.3.1"}, "notes": ["BoltzTraP2 interpolated the bands from 144 k-points that symmetry leaves distinct, and misses further points near the edges by about 1 meV.", "Each mass is that of one parabolic band with as many electrons and the same conductivity or Seebeck coefficient.", "The values without an axis are for grains of all orientations side by side. In so low a symmetry the axes are the conductivity's principal ones, which are found anew at each doping and temperature.", "While one sign of carrier conducts, the coefficient depends on how the relaxation time changes with energy, and not on its length. The second set of values has scattering in proportion to the density of states, which in doped crystals missed measurements by more, nearly always falling short, and sometimes had the wrong sign.", "Doping only moves the Fermi level in the static crystal's bands, which is crude at 10²¹ per cm³. Phonon drag and polarons are left out, and whether the crystal can be so doped or so heated isn't calculated.", "The remaining notes are on the crystal's structure and ground state.", "The gap in r²SCAN is typically 20 to 30% too narrow, by our tests."], "caution": "Some of these results are doubtful; see the notes after them.", "values": {"net_doping_per_cm3": [1e+18, 1e+19, 1e+20, 1e+21], "seebeck_coefficient_microvolt_per_K": {"300 K": [-670, -472, -281, -118], "600 K": [-763, -565, -367, -177], "900 K": [-806, -608, -410, -214]}, "seebeck_coefficient_with_scattering_by_density_of_states_microvolt_per_K": {"300 K": [-575, -377, -188, -47], "600 K": [-690, -492, -296, -116], "900 K": [-750, -552, -354, -163]}, "seebeck_coefficient_by_axis_microvolt_per_K": {"best conducting": {"300 K": [-687, -489, -299, -140], "600 K": [-782, -584, -386, -193], "900 K": [-816, -617, -419, -221]}, "second": {"300 K": [-672, -474, -279, -98], "600 K": [-741, -542, -344, -149], "900 K": [-784, -586, -388, -191]}, "third": {"300 K": [-633, -435, -242, -73], "600 K": [-731, -532, -336, -151], "900 K": [-800, -602, -404, -216]}}, "conductivity_over_relaxation_time_1e18_per_ohm_m_s": {"300 K": [0.0078, 0.077, 0.75, 5.9], "600 K": [0.0049, 0.049, 0.48, 4.1], "900 K": [0.0034, 0.034, 0.33, 3.0]}, "conductivity_over_relaxation_time_by_axis_1e18_per_ohm_m_s": {"best conducting": {"300 K": [0.011, 0.11, 1.1, 9.9], "600 K": [0.0085, 0.084, 0.84, 7.7], "900 K": [0.0063, 0.062, 0.62, 5.8]}, "second": {"300 K": [0.0065, 0.065, 0.63, 4.8], "600 K": [0.0037, 0.037, 0.36, 2.9], "900 K": [0.0023, 0.023, 0.22, 1.9]}, "third": {"300 K": [0.0054, 0.053, 0.49, 2.9], "600 K": [0.0024, 0.024, 0.24, 1.8], "900 K": [0.0015, 0.015, 0.15, 1.3]}}, "fermi_level_above_the_conduction_band_bottom_eV": {"300 K": [-0.13, -0.07, -0.01, 0.07], "600 K": [-0.34, -0.22, -0.1, 0.03], "900 K": [-0.58, -0.4, -0.22, -0.03]}, "conductivity_mass_in_electron_masses": {"300 K": [3.6, 3.6, 3.8, 4.8], "600 K": [5.8, 5.8, 5.9, 6.8], "900 K": [8.4, 8.4, 8.5, 9.4]}, "seebeck_mass_in_electron_masses": {"300 K": [3.9, 3.9, 4.0, 4.4], "600 K": [4.0, 4.0, 4.0, 3.9], "900 K": [3.8, 3.8, 3.7, 3.6]}, "highest_power_factor_over_relaxation_time_1e10_W_per_m_K2_s": {"300 K": 8.7, "600 K": 13, "900 K": 14}, "doping_at_that_power_factor_per_cm3": {"300 K": 6e+20, "600 K": 9e+20, "900 K": 1e+21}, "seebeck_coefficient_at_that_power_factor_microvolt_per_K": {"300 K": -154, "600 K": -186, "900 K": -214}, "gap_of_these_bands_eV": 5.36}, "structure": {"cell": {"a": 6.855, "b": 8.675, "c": 4.69, "beta": 101.52}, "sites": [["Ca", "2a", 0, 0, 0], ["Zr", "2a", 0, 0.6084, 0], ["Si", "4c", 0.2132, 0.2858, 0.4186], ["O", "2b", 0, 0.2338, 0.5], ["O", "4c", 0.1247, 0.7929, 0.2802], ["O", "4c", 0.1909, 0.4469, 0.2366], ["O", "4c", 0.235, 0.6464, 0.7872]], "relaxed_in": "r²SCAN", "starting_structure": "a measured one from the Crystallography Open Database"}, "ground_state": {"method": "r²SCAN", "program": "dft", "energy_above_hull_meV_per_atom": 9, "magnetic_order": "none"}, "notes_on_the_results": {"notes": ["The bands have a gap of 5.36 eV, against a gap of 5.37 eV without spin–orbit coupling.", "Within 0.3 eV of their bottom, the conduction bands have minima at the zone-boundary point k = (0, 1, 0) (one valley), at Γ (one valley, 0.03 eV higher) and at the zone-boundary point k = (0, 1, 0) (one valley, 0.23 eV higher). Here k is in the reciprocal axes of the conventional cell. Valleys with a barrier of under 15 meV between them count as one.", "The highest power factor is sought among the dopings of 10¹⁷ to 10²¹ per cm³ that give the coefficient the carriers' own sign, and leave the Fermi level within 0.5 eV of the gap. At 900 K it is still rising at one of those limits."], "on_the_method": {"known_error": "In our only tests with gaps over 1 eV in r²SCAN, on three oxides and TiCoSb, whose gaps reach 2.2 eV, it fell short of all 14 measured coefficients, typically by a third."}}, "run_times": {"this_property": ["r²SCAN+SOC single point with band energies, 2 runs (11 atoms, 75 k-points): 21 s (bands at 89 k-points) and 23 s (bands at 91 k-points) on 16 vCPUs (AMD EPYC).", "BoltzTraP2, band interpolation and Boltzmann transport (11 atoms, 22 bands, 144 irreducible k-points): 9 s on 4 vCPUs (Intel Xeon).", "BoltzTraP2, band interpolation and search for valleys (11 atoms, 22 bands, 144 irreducible k-points): 3 s on 4 vCPUs (Intel Xeon).", "Together these used 13 vCPU-minutes."]}}